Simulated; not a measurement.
{"formula": "MgBeO2", "space_group": "Pna2_1", "property": "surface energy and band edges", "of": {"face": "(1 0 0)", "termination": "MgO, with Be at 0.17 Å beneath it as cut"}, "method": {"name": "r²SCAN on a slab, with HSE06 for the band edges that are marked so", "program": "dft", "known_error": "In our tests on ten faces, ionisation energies were on average 0.4 eV off in HSE06 and 0.8 in r²SCAN, and up to 1.1 and 1.7 too low (MgO), and seven faces' affinities 0.3 and 0.4 eV off on average, and up to 0.9 and 1.2; the surface energy is untested."}, "notes": ["The band edges are the crystal's own, and leave out the face's states in the gap.", "The cut breaks 7.1 Be–O (1.71 Å) and 7.1 Mg–O (1.93 Å) bonds per nm², for the two new faces together.", "The slab is bare and stoichiometric. A learned potential (PET-OMat) chose its cut and starting positions, from which r²SCAN relaxed it, with its middle held. A reconstruction may have been missed.", "The remaining notes are on the crystal's structure and ground state.", "The gap in r²SCAN is typically 20 to 30% too narrow, by our tests."], "caution": "Some of these results are doubtful; see the notes after them.", "values": {"surface_energy_J_per_m2": 1.28, "ionisation_energy_eV": 6.09, "electron_affinity_eV": 0.52, "ionisation_energy_hse06_eV": 6.81, "electron_affinity_hse06_eV": 0.26, "gap_at_face_eV": 4.46, "filled_surface_states_above_valence_top_eV": 0.23, "empty_surface_states_below_conduction_bottom_eV": 0.88, "tensile_surface_stress_averaged_over_directions_N_per_m": -0.1, "outer_atoms_move_out_from_slab_middle_A": {"Mg": -0.04, "O": -0.08}}, "structure": {"cell": {"a": 5.135, "b": 6.017, "c": 4.679}, "sites": [["Mg", "4a", 0.099, 0.1213, 0], ["Be", "4a", 0.0703, 0.6247, 0.0152], ["O", "4a", 0.0468, 0.5982, 0.3634], ["O", "4a", 0.1083, 0.1504, 0.4261]], "relaxed_in": "r²SCAN", "starting_structure": "a calculated one from the Alexandria database", "slab": {"atoms": 48, "thickness_A": 15.4, "surface_cell": {"a": 4.68, "b": 6.02, "gamma": 90.0}}}, "ground_state": {"method": "r²SCAN", "program": "dft", "energy_above_hull_meV_per_atom": 103, "magnetic_order": "none"}, "notes_on_the_results": {"notes": ["The lowest of the face's empty states lies only 1.40 eV under the vacuum level, and so may reach well outside the face."]}, "run_times": {"this_property": ["The learned potential PET-OMat, first guess at the structure, which DFT may not use (16 atoms): 7 s on 4 vCPUs (Intel Xeon).", "The learned potential PET-OMat, screening and relaxations of candidate slabs, 3 runs (at most 128 atoms): from 44 s (1 face) to 6.3 min (13 faces) on 16 vCPUs (AMD EPYC), summing to 10 min.", "r²SCAN relaxation in a fixed cell, 6 runs (cell with vacuum): from 11 s (32 atoms, 16 k-points, 4 steps) to 40 s (80 atoms, 12 k-points, 5 steps) on 16 vCPUs (Intel Xeon), summing to 2.4 min.", "r²SCAN single point, 7 runs: from 13 s (16 atoms, 100 k-points) to 46 s (32 atoms, 20 k-points, cell with vacuum) on 4 vCPUs (Intel Xeon), summing to 2.9 min.", "r²SCAN single point, 6 runs (cell with vacuum): from 5 s (48 atoms, 6 k-points) to 62 s (80 atoms, 15 k-points) on 16 vCPUs, summing to 1.9 min.", "r²SCAN single point with band energies, 3 runs (cell with vacuum): from 20 s (48 atoms, 20 k-points, bands at 38 k-points) to 53 s (80 atoms, 15 k-points, bands at 29 k-points) on 16 vCPUs (AMD EPYC), summing to 1.7 min.", "r²SCAN single point with band energies, 2 runs (16 atoms, bands at 1 k-point): 8 s (36 k-points) and 9 s (54 k-points) on 4 vCPUs (Intel Xeon).", "HSE06 single point with band energies (16 atoms, 36 k-points, bands at 1 k-point): 12 s on 16 vCPUs (Intel Xeon).", "HSE06 single point, 3 runs (cell with vacuum): from 23 s (48 atoms, 6 k-points) to 40 s (32 atoms, 6 k-points) on 16 vCPUs, summing to 99 s.", "Together these used 5.0 vCPU-hours.", "These runs were for 3 cuts of its faces together."]}}